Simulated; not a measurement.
{"material": "amorphous Hf₀.₇Y₀.₃O₁.₈₅ on GaN", "family": "amorphous insulators on GaN and silicon carbide", "design": {"channel": "GaN", "host": "Hf", "guest": "Y", "share": 0.3, "nitrogen": 0}, "what": "one periodic stack of amorphous Hf₀.₇Y₀.₃O₁.₈₅ and GaN(0001), with two interfaces", "formula": "Ga120Hf28Y12H18N120O83", "method": "Quenched from the melt with the learned potential PET-MAD, and partly relaxed in r²SCAN with the channel's inner planes held. The barriers use this stack's line-up, HSE06 edges for the channel, and dielectric-dependent PBE0 edges for the vibrating glass. The channel is two mirrored halves, whose backs are capped with hydrogen and face each other across a gap.", "check_against_measurements": {"summary": "Barriers for holes were compared with 18 photoemission values from three groups, mostly of simple oxides on GaN. A change of insulator within one group's values was 0.63 eV off, against 1.03 eV for predicting no change, but among the metal oxides alone it was hardly better than predicting no change. Barriers for electrons failed the same check (1.6 eV off, no better than no change), and oxynitrides, the interface's own dipole and the other properties are unchecked.", "properties": {"barrier for holes": {"bar": "missed, with an error in a change of 0.63 eV, where 0.5 was allowed and predicting no change gives 1.03", "least_change_taken_as_resolved": "0.65 eV"}}, "failed": {"barrier for electrons": "an error in a change of 1.63 eV, against a bar of 0.50 and 1.60 for predicting no change"}}, "known_limit": "Against 12 measured cases on GaN and SiC, ten of this method's conduction edges were within about 0.8 eV, as often high as low. MgO's was about 3 eV too low, and that of an oxide of Al and Ti 1.5 eV too high. So a change in the barrier for electrons between insulators was no better than predicting none.", "caveats": ["By our own rule, a cell is partly crystallised if its cations' strongest Bragg peak is over half a perfect crystal's. Glassy ones have 0.15 to 0.4 of it, and some lie between.", "The hybrid's gaps of these glasses can miss those of real films by about 2 eV either way. Silica's is 9.9 eV against a measured 8.9 (Afanas'ev and Stesmans, 2000), and MgO's barriers on GaN are 2.3 eV for holes and 0.1 for electrons, against a measured 1.2 and 2.8 (Supardan and colleagues, 2019)."], "against_photoemission": "This very pair wasn't compared. In the check's HfO₂ on GaN, the barrier for holes is 0.31 eV above the median of 2 series of measurements (whose values span 1.3 eV). This design may miss by another amount.", "quench_ps": 13.8, "partly_crystallised": false, "strongest_bragg_peak_of_the_cations": 0.304, "barriers_ev": {"electrons": 1.906, "holes": 1.128}, "r2scan_gap_at_one_k_point_ev": 1.995, "largest_force_left_ev_angstrom": 0.047, "structure_from_learned_potential": {"lattice_angstrom": [[9.567, 5.524, 0.0], [-9.567, 5.524, 0.0], [0.0, 0.0, 47.023]], "sites_fractional": [["Ga", 0.0005, 0.4985, 0.5944], ["Ga", 0.1684, 0.8323, 0.5966], ["Ga", 0.0007, 0.9979, 0.596], ["Ga", 0.1625, 0.3278, 0.5972], ["Ga", 0.3356, 0.6674, 0.5953], ["Ga", 0.3344, 0.1611, 0.5967], ["Ga", 0.4921, 0.4941, 0.5971], ["Ga", 0.6694, 0.825, 0.5974], ["Ga", 0.501, 0.9979, 0.5949], ["Ga", 0.6641, 0.3291, 0.5961], ["Ga", 0.8378, 0.6631, 0.5982], ["Ga", 0.8307, 0.1637, 0.5947], ["N", 0.1676, 0.6664, 0.5828], ["N", 0.333, 0.9954, 0.5822], ["N", 0.1686, 0.1651, 0.5833], ["N", 0.3279, 0.4957, 0.5828], ["N", 0.505, 0.8317, 0.5828], ["N", 0.4977, 0.3301, 0.5836], ["N", 0.6664, 0.6576, 0.5838], ["N", 0.8329, 0.9962, 0.5834], ["N", 0.666, 0.1647, 0.5818], ["N", 0.8312, 0.4956, 0.5826], ["N", 0.0006, 0.8314, 0.5833], ["N", 0.9992, 0.3303, 0.5824], ["Ga", 0.1672, 0.6672, 0.5411], ["Ga", 0.333, 0.9994, 0.5411], ["Ga", 0.1673, 0.1669, 0.5416], ["Ga", 0.3326, 0.4991, 0.5414], ["Ga", 0.5012, 0.8332, 0.5414], ["Ga", 0.4997, 0.3331, 0.5417], ["Ga", 0.6668, 0.6652, 0.542], ["Ga", 0.8329, 0.999, 0.5415], ["Ga", 0.6666, 0.1668, 0.5408], ["Ga", 0.8325, 0.4997, 0.5414], ["Ga", 0.9998, 0.8327, 0.5416], ["Ga", 0.0005, 0.3331, 0.5411], ["N", 0.0, 0.5, 0.5278], ["N", 0.1667, 0.8333, 0.5278], ["N", 0.0, 0.0, 0.5278], ["N", 0.1667, 0.3333, 0.5278], ["N", 0.3333, 0.6667, 0.5278], ["N", 0.3333, 0.1667, 0.5278], ["N", 0.5, 0.5, 0.5278], ["N", 0.6667, 0.8333, 0.5278], ["N", 0.5, 0.0, 0.5278], ["N", 0.6667, 0.3333, 0.5278], ["N", 0.8333, 0.6667, 0.5278], ["N", 0.8333, 0.1667, 0.5278], ["Ga", 0.0, 0.5, 0.4862], ["Ga", 0.1667, 0.8333, 0.4862], ["Ga", 0.0, 0.0, 0.4862], ["Ga", 0.1667, 0.3333, 0.4862], ["Ga", 0.3333, 0.6667, 0.4862], ["Ga", 0.3333, 0.1667, 0.4862], ["Ga", 0.5, 0.5, 0.4862], ["Ga", 0.6667, 0.8333, 0.4862], ["Ga", 0.5, 0.0, 0.4862], ["Ga", 0.6667, 0.3333, 0.4862], ["Ga", 0.8333, 0.6667, 0.4862], ["Ga", 0.8333, 0.1667, 0.4862], ["N", 0.1667, 0.6667, 0.4726], ["N", 0.3333, 1.0, 0.4726], ["N", 0.1667, 0.1667, 0.4726], ["N", 0.3333, 0.5, 0.4726], ["N", 0.5, 0.8333, 0.4726], ["N", 0.5, 0.3333, 0.4726], ["N", 0.6667, 0.6667, 0.4726], ["N", 0.8333, 1.0, 0.4726], ["N", 0.6667, 0.1667, 0.4726], ["N", 0.8333, 0.5, 0.4726], ["N", 0.0, 0.8333, 0.4726], ["N", 1.0, 0.3333, 0.4726], ["Ga", 0.1667, 0.6667, 0.431], ["Ga", 0.3333, 1.0, 0.431], ["Ga", 0.1667, 0.1667, 0.431], ["Ga", 0.3333, 0.5, 0.431], ["Ga", 0.5, 0.8333, 0.431], ["Ga", 0.5, 0.3333, 0.431], ["Ga", 0.6667, 0.6667, 0.431], ["Ga", 0.8333, 1.0, 0.431], ["Ga", 0.6667, 0.1667, 0.431], ["Ga", 0.8333, 0.5, 0.431], ["Ga", 0.0, 0.8333, 0.431], ["Ga", 1.0, 0.3333, 0.431], ["N", 0.0, 0.5, 0.4174], ["N", 0.1667, 0.8333, 0.4174], ["N", 0.0, 0.0, 0.4174], ["N", 0.1667, 0.3333, 0.4174], ["N", 0.3333, 0.6667, 0.4174], ["N", 0.3333, 0.1667, 0.4174], ["N", 0.5, 0.5, 0.4174], ["N", 0.6667, 0.8333, 0.4174], ["N", 0.5, 0.0, 0.4174], ["N", 0.6667, 0.3333, 0.4174], ["N", 0.8333, 0.6667, 0.4174], ["N", 0.8333, 0.1667, 0.4174], ["Ga", 0.0, 0.5, 0.3758], ["Ga", 0.1667, 0.8333, 0.3758], ["Ga", 0.0, 0.0, 0.3758], ["Ga", 0.1667, 0.3333, 0.3758], ["Ga", 0.3333, 0.6667, 0.3758], ["Ga", 0.3333, 0.1667, 0.3758], ["Ga", 0.5, 0.5, 0.3758], ["Ga", 0.6667, 0.8333, 0.3758], ["Ga", 0.5, 0.0, 0.3758], ["Ga", 0.6667, 0.3333, 0.3758], ["Ga", 0.8333, 0.6667, 0.3758], ["Ga", 0.8333, 0.1667, 0.3758], ["N", 0.1667, 0.6667, 0.3621], ["N", 0.3333, 1.0, 0.3621], ["N", 0.1667, 0.1667, 0.3621], ["N", 0.3333, 0.5, 0.3621], ["N", 0.5, 0.8333, 0.3621], ["N", 0.5, 0.3333, 0.3621], ["N", 0.6667, 0.6667, 0.3621], ["N", 0.8333, 1.0, 0.3621], ["N", 0.6667, 0.1667, 0.3621], ["N", 0.8333, 0.5, 0.3621], ["N", 0.0, 0.8333, 0.3621], ["N", 1.0, 0.3333, 0.3621], ["H", 0.3333, 1.0, 0.3404], ["H", 0.1667, 0.1667, 0.3404], ["H", 0.3333, 0.5, 0.3404], ["H", 0.5, 0.8333, 0.3404], ["H", 0.6667, 0.6667, 0.3404], ["H", 0.6667, 0.1667, 0.3404], ["H", 0.8333, 0.5, 0.3404], ["H", 0.0, 0.8333, 0.3404], ["H", 1.0, 0.3333, 0.3404], ["Ga", 0.9978, 0.5, 0.9986], ["Ga", 0.166, 0.8334, 0.9997], ["Ga", 0.9982, 0.0001, 0.9995], ["Ga", 0.1689, 0.336, 0.9999], ["Ga", 0.3319, 0.6653, 0.0002], ["Ga", 0.3316, 0.1663, 0.9988], ["Ga", 0.501, 0.5017, 1.0], ["Ga", 0.6643, 0.8313, 0.9988], ["Ga", 0.4963, 0.9977, 0.0014], ["Ga", 0.6648, 0.3331, 0.0021], ["Ga", 0.833, 0.6695, 0.0001], ["Ga", 0.8324, 0.1641, 0.0006], ["N", 0.1646, 0.6666, 0.0132], ["N", 0.3304, 0.9997, 0.0137], ["N", 0.165, 0.1665, 0.0131], ["N", 0.3334, 0.5008, 0.0142], ["N", 0.4971, 0.8321, 0.0135], ["N", 0.4968, 0.3318, 0.0134], ["N", 0.667, 0.6671, 0.0139], ["N", 0.8332, 0.9991, 0.0137], ["N", 0.6652, 0.1648, 0.0141], ["N", 0.8327, 0.5012, 0.0136], ["N", 0.0012, 0.8356, 0.0132], ["N", 0.9994, 0.3339, 0.0126], ["Ga", 0.1665, 0.6668, 0.0549], ["Ga", 0.3326, 0.0, 0.0552], ["Ga", 0.1664, 0.1665, 0.0547], ["Ga", 0.3335, 0.5002, 0.0553], ["Ga", 0.4999, 0.8328, 0.055], ["Ga", 0.4989, 0.3331, 0.0551], ["Ga", 0.6668, 0.6669, 0.055], ["Ga", 0.8334, 0.9995, 0.055], ["Ga", 0.6667, 0.1662, 0.0555], ["Ga", 0.834, 0.5008, 0.0551], ["Ga", 0.0004, 0.8339, 0.055], ["Ga", 0.0002, 0.3337, 0.0547], ["N", 0.0, 0.5, 0.0688], ["N", 0.1667, 0.8333, 0.0688], ["N", 0.0, 0.0, 0.0688], ["N", 0.1667, 0.3333, 0.0688], ["N", 0.3333, 0.6667, 0.0688], ["N", 0.3333, 0.1667, 0.0688], ["N", 0.5, 0.5, 0.0688], ["N", 0.6667, 0.8333, 0.0688], ["N", 0.5, 0.0, 0.0688], ["N", 0.6667, 0.3333, 0.0688], ["N", 0.8333, 0.6667, 0.0688], ["N", 0.8333, 0.1667, 0.0688], ["Ga", 0.0, 0.5, 0.1105], ["Ga", 0.1667, 0.8333, 0.1105], ["Ga", 0.0, 0.0, 0.1105], ["Ga", 0.1667, 0.3333, 0.1105], ["Ga", 0.3333, 0.6667, 0.1105], ["Ga", 0.3333, 0.1667, 0.1105], ["Ga", 0.5, 0.5, 0.1105], ["Ga", 0.6667, 0.8333, 0.1105], ["Ga", 0.5, 0.0, 0.1105], ["Ga", 0.6667, 0.3333, 0.1105], ["Ga", 0.8333, 0.6667, 0.1105], ["Ga", 0.8333, 0.1667, 0.1105], ["N", 0.1667, 0.6667, 0.1241], ["N", 0.3333, 1.0, 0.1241], ["N", 0.1667, 0.1667, 0.1241], ["N", 0.3333, 0.5, 0.1241], ["N", 0.5, 0.8333, 0.1241], ["N", 0.5, 0.3333, 0.1241], ["N", 0.6667, 0.6667, 0.1241], ["N", 0.8333, 1.0, 0.1241], ["N", 0.6667, 0.1667, 0.1241], ["N", 0.8333, 0.5, 0.1241], ["N", 0.0, 0.8333, 0.1241], ["N", 1.0, 0.3333, 0.1241], ["Ga", 0.1667, 0.6667, 0.1657], ["Ga", 0.3333, 1.0, 0.1657], ["Ga", 0.1667, 0.1667, 0.1657], ["Ga", 0.3333, 0.5, 0.1657], ["Ga", 0.5, 0.8333, 0.1657], ["Ga", 0.5, 0.3333, 0.1657], ["Ga", 0.6667, 0.6667, 0.1657], ["Ga", 0.8333, 1.0, 0.1657], ["Ga", 0.6667, 0.1667, 0.1657], ["Ga", 0.8333, 0.5, 0.1657], ["Ga", 0.0, 0.8333, 0.1657], ["Ga", 1.0, 0.3333, 0.1657], ["N", 0.0, 0.5, 0.1793], ["N", 0.1667, 0.8333, 0.1793], ["N", 0.0, 0.0, 0.1793], ["N", 0.1667, 0.3333, 0.1793], ["N", 0.3333, 0.6667, 0.1793], ["N", 0.3333, 0.1667, 0.1793], ["N", 0.5, 0.5, 0.1793], ["N", 0.6667, 0.8333, 0.1793], ["N", 0.5, 0.0, 0.1793], ["N", 0.6667, 0.3333, 0.1793], ["N", 0.8333, 0.6667, 0.1793], ["N", 0.8333, 0.1667, 0.1793], ["Ga", 0.0, 0.5, 0.2209], ["Ga", 0.1667, 0.8333, 0.2209], ["Ga", 0.0, 0.0, 0.2209], ["Ga", 0.1667, 0.3333, 0.2209], ["Ga", 0.3333, 0.6667, 0.2209], ["Ga", 0.3333, 0.1667, 0.2209], ["Ga", 0.5, 0.5, 0.2209], ["Ga", 0.6667, 0.8333, 0.2209], ["Ga", 0.5, 0.0, 0.2209], ["Ga", 0.6667, 0.3333, 0.2209], ["Ga", 0.8333, 0.6667, 0.2209], ["Ga", 0.8333, 0.1667, 0.2209], ["N", 0.1667, 0.6667, 0.2345], ["N", 0.3333, 1.0, 0.2345], ["N", 0.1667, 0.1667, 0.2345], ["N", 0.3333, 0.5, 0.2345], ["N", 0.5, 0.8333, 0.2345], ["N", 0.5, 0.3333, 0.2345], ["N", 0.6667, 0.6667, 0.2345], ["N", 0.8333, 1.0, 0.2345], ["N", 0.6667, 0.1667, 0.2345], ["N", 0.8333, 0.5, 0.2345], ["N", 0.0, 0.8333, 0.2345], ["N", 1.0, 0.3333, 0.2345], ["H", 0.3333, 1.0, 0.2562], ["H", 0.1667, 0.1667, 0.2562], ["H", 0.3333, 0.5, 0.2562], ["H", 0.5, 0.8333, 0.2562], ["H", 0.6667, 0.6667, 0.2562], ["H", 0.6667, 0.1667, 0.2562], ["H", 0.8333, 0.5, 0.2562], ["H", 0.0, 0.8333, 0.2562], ["H", 1.0, 0.3333, 0.2562], ["O", 0.0828, 0.095, 0.6883], ["Y", 0.666, 0.6104, 0.6598], ["O", 0.9895, 0.9719, 0.8455], ["O", 0.4971, 0.157, 0.9101], ["O", 0.5199, 0.5282, 0.8575], ["O", 0.7021, 0.6943, 0.7073], ["O", 0.0679, 0.3044, 0.8439], ["O", 0.6582, 0.3048, 0.6357], ["O", 0.9679, 0.4837, 0.8534], ["O", 0.485, 0.0177, 0.9617], ["O", 0.0888, 0.6825, 0.7556], ["O", 0.3242, 0.8296, 0.9122], ["O", 0.9152, 0.1095, 0.7984], ["Hf", 0.3334, 0.003, 0.9334], ["O", 0.205, 0.2263, 0.7959], ["Y", 0.559, 0.3016, 0.7783], ["O", 0.4151, 0.3418, 0.7435], ["Y", 0.1988, 0.8917, 0.7724], ["Hf", 0.3279, 0.4202, 0.7769], ["O", 0.8549, 0.6573, 0.6371], ["O", 0.1909, 0.3384, 0.9607], ["O", 0.3154, 0.3416, 0.9128], ["O", 0.8588, 0.9712, 0.7498], ["O", 0.6841, 0.2448, 0.686], ["Hf", 0.2623, 0.2092, 0.7157], ["Hf", 0.641, 0.1597, 0.878], ["Hf", 0.4998, 0.1343, 0.6627], ["O", 0.3084, 0.1425, 0.9596], ["O", 0.4611, 0.4868, 0.6363], ["O", 0.8396, 0.8221, 0.9093], ["O", 0.1559, 0.0357, 0.7408], ["Hf", 0.661, 0.1652, 0.942], ["Hf", 0.8053, 0.4916, 0.8409], ["O", 0.809, 0.1933, 0.8574], ["O", 0.5054, 0.4704, 0.7955], ["Hf", 0.7242, 0.4059, 0.7173], ["O", 0.927, 0.6425, 0.8088], ["O", 0.2894, 0.3902, 0.695], ["Y", 0.1694, 0.5941, 0.8262], ["O", 0.1485, 0.325, 0.6372], ["Hf", 0.1594, 0.6494, 0.9346], ["O", 0.5085, 0.0025, 0.634], ["Hf", 0.9582, 0.1385, 0.6623], ["O", 0.8098, 0.1493, 0.961], ["Hf", 0.0467, 0.6635, 0.664], ["O", 0.9926, 0.504, 0.6339], ["O", 0.1774, 0.5129, 0.9106], ["Y", 0.4608, 0.3329, 0.8818], ["Hf", 0.673, 0.6761, 0.8858], ["O", 0.9077, 0.4055, 0.7356], ["Hf", 0.9236, 0.5224, 0.772], ["O", 0.0035, 0.6717, 0.9144], ["Hf", 0.9939, 0.8305, 0.9333], ["O", 0.1694, 0.5869, 0.6811], ["O", 0.6645, 0.8418, 0.9612], ["Hf", 0.2976, 0.5, 0.6576], ["O", 0.5744, 0.4311, 0.6951], ["O", 0.9969, 0.5147, 0.9595], ["O", 0.5018, 0.9843, 0.6883], ["O", 0.3474, 0.674, 0.6346], ["Hf", 0.4677, 0.8111, 0.8853], ["O", 0.806, 0.667, 0.8545], ["O", 0.3081, 0.6422, 0.9607], ["O", 0.839, 0.1795, 0.6345], ["Y", 0.5307, 0.8436, 0.66], ["Hf", 0.5071, 0.6507, 0.8274], ["O", 0.2541, 0.8109, 0.8107], ["Hf", 0.877, 0.2535, 0.8174], ["O", 0.4958, 0.5089, 0.9616], ["O", 0.1658, 0.004, 0.9153], ["O", 0.1342, 0.2699, 0.7429], ["O", 0.599, 0.9309, 0.7505], ["O", 0.0413, 0.825, 0.6853], ["Hf", 0.4575, 0.9582, 0.8157], ["O", 0.357, 0.6832, 0.8538], ["O", 0.8559, 0.6849, 0.961], ["Y", 0.9982, 0.3345, 0.8879], ["O", 0.7884, 0.301, 0.9096], ["Hf", 0.8965, 0.8079, 0.8211], ["O", 0.3373, 0.1285, 0.6355], ["O", 0.8704, 0.512, 0.6833], ["O", 0.3156, 0.539, 0.8073], ["O", 0.5136, 0.8203, 0.8042], ["Y", 0.672, 0.0805, 0.7186], ["Hf", 0.8408, 0.345, 0.6573], ["Y", 0.892, 0.8878, 0.7106], ["O", 0.3546, 0.5508, 0.7434], ["O", 0.0194, 0.0197, 0.6357], ["O", 0.4729, 0.6408, 0.682], ["O", 0.6533, 0.5063, 0.9048], ["Hf", 0.1298, 0.1657, 0.8363], ["O", 0.7413, 0.5011, 0.7545], ["Hf", 0.7035, 0.9405, 0.7839], ["O", 0.1706, 0.8345, 0.9587], ["Y", 0.1138, 0.4484, 0.72], ["O", 0.4895, 0.9856, 0.8581], ["O", 0.038, 0.926, 0.7903], ["Y", 0.8009, 0.9777, 0.9319], ["Y", 0.8017, 0.4995, 0.9339], ["O", 0.4123, 0.0722, 0.7887], ["O", 0.638, 0.0116, 0.9079], ["O", 0.6738, 0.8019, 0.6362], ["Hf", 0.0453, 0.0943, 0.7682], ["O", 0.7953, 0.9973, 0.686], ["O", 0.0045, 0.1662, 0.9111], ["Hf", 0.1621, 0.18, 0.9346], ["O", 0.9662, 0.2985, 0.684], ["O", 0.1618, 0.8335, 0.6367], ["Hf", 0.4943, 0.5423, 0.7162], ["O", 0.6712, 0.3264, 0.9626], ["O", 0.7615, 0.3672, 0.8051], ["Hf", 0.1611, 0.9972, 0.6601], ["O", 0.6351, 0.3195, 0.8581], ["O", 0.7173, 0.7773, 0.8051], ["O", 0.6127, 0.2282, 0.7391], ["O", 0.2937, 0.1999, 0.855], ["O", 0.3311, 0.1109, 0.6883], ["O", 0.6773, 0.091, 0.804], ["O", 0.5003, 0.6726, 0.9087], ["Hf", 0.363, 0.5166, 0.9367], ["O", 0.6241, 0.8024, 0.8611], ["O", 0.9976, 0.9995, 0.9586], ["O", 0.0182, 0.4298, 0.7942]]}, "structure_after_r2scan": {"lattice_angstrom": [[9.567, 5.524, 0.0], [-9.567, 5.524, 0.0], [0.0, 0.0, 47.023]], "sites_fractional": [["Ga", 0.0022, 0.5028, 0.5953], ["Ga", 0.1697, 0.8365, 0.5972], ["Ga", 0.0013, 0.0009, 0.5968], ["Ga", 0.1636, 0.3292, 0.5968], ["Ga", 0.3344, 0.6667, 0.5959], ["Ga", 0.3356, 0.1643, 0.5967], ["Ga", 0.4997, 0.4975, 0.5958], ["Ga", 0.6694, 0.8294, 0.5985], ["Ga", 0.5014, 0.0007, 0.5951], ["Ga", 0.6661, 0.3312, 0.5961], ["Ga", 0.8393, 0.6672, 0.5976], ["Ga", 0.8325, 0.1671, 0.5956], ["N", 0.169, 0.6699, 0.5832], ["N", 0.3342, 0.9986, 0.5822], ["N", 0.1692, 0.1664, 0.5832], ["N", 0.3317, 0.4974, 0.5831], ["N", 0.5036, 0.8328, 0.5834], ["N", 0.5001, 0.3315, 0.583], ["N", 0.6691, 0.664, 0.5836], ["N", 0.8337, 0.9993, 0.5839], ["N", 0.6677, 0.1665, 0.582], ["N", 0.8329, 0.4984, 0.5827], ["N", 0.0029, 0.8358, 0.5833], ["N", 0.0009, 0.3343, 0.5828], ["Ga", 0.1672, 0.6678, 0.5415], ["Ga", 0.333, 0.9996, 0.5412], ["Ga", 0.1672, 0.1667, 0.5417], ["Ga", 0.3329, 0.4994, 0.5415], ["Ga", 0.5011, 0.8334, 0.5418], ["Ga", 0.4999, 0.3329, 0.5415], ["Ga", 0.6674, 0.6667, 0.5419], ["Ga", 0.8331, 0.9994, 0.5419], ["Ga", 0.6669, 0.1669, 0.541], ["Ga", 0.8329, 0.5, 0.5415], ["Ga", 0.0004, 0.8337, 0.5418], ["Ga", 0.0004, 0.3336, 0.5413], ["N", 0.0, 0.5, 0.5278], ["N", 0.1667, 0.8333, 0.5278], ["N", 0.0, 0.0, 0.5278], ["N", 0.1667, 0.3333, 0.5278], ["N", 0.3333, 0.6667, 0.5278], ["N", 0.3333, 0.1667, 0.5278], ["N", 0.5, 0.5, 0.5278], ["N", 0.6667, 0.8333, 0.5278], ["N", 0.5, 0.0, 0.5278], ["N", 0.6667, 0.3333, 0.5278], ["N", 0.8333, 0.6667, 0.5278], ["N", 0.8333, 0.1667, 0.5278], ["Ga", 0.0, 0.5, 0.4862], ["Ga", 0.1667, 0.8333, 0.4862], ["Ga", 0.0, 0.0, 0.4862], ["Ga", 0.1667, 0.3333, 0.4862], ["Ga", 0.3333, 0.6667, 0.4862], ["Ga", 0.3333, 0.1667, 0.4862], ["Ga", 0.5, 0.5, 0.4862], ["Ga", 0.6667, 0.8333, 0.4862], ["Ga", 0.5, 0.0, 0.4862], ["Ga", 0.6667, 0.3333, 0.4862], ["Ga", 0.8333, 0.6667, 0.4862], ["Ga", 0.8333, 0.1667, 0.4862], ["N", 0.1667, 0.6667, 0.4726], ["N", 0.3333, 1.0, 0.4726], ["N", 0.1667, 0.1667, 0.4726], ["N", 0.3333, 0.5, 0.4726], ["N", 0.5, 0.8333, 0.4726], ["N", 0.5, 0.3333, 0.4726], ["N", 0.6667, 0.6667, 0.4726], ["N", 0.8333, 1.0, 0.4726], ["N", 0.6667, 0.1667, 0.4726], ["N", 0.8333, 0.5, 0.4726], ["N", 0.0, 0.8333, 0.4726], ["N", 1.0, 0.3333, 0.4726], ["Ga", 0.1667, 0.6667, 0.431], ["Ga", 0.3333, 1.0, 0.431], ["Ga", 0.1667, 0.1667, 0.431], ["Ga", 0.3333, 0.5, 0.431], ["Ga", 0.5, 0.8333, 0.431], ["Ga", 0.5, 0.3333, 0.431], ["Ga", 0.6667, 0.6667, 0.431], ["Ga", 0.8333, 1.0, 0.431], ["Ga", 0.6667, 0.1667, 0.431], ["Ga", 0.8333, 0.5, 0.431], ["Ga", 0.0, 0.8333, 0.431], ["Ga", 1.0, 0.3333, 0.431], ["N", 0.0, 0.5, 0.4174], ["N", 0.1667, 0.8333, 0.4174], ["N", 0.0, 0.0, 0.4174], ["N", 0.1667, 0.3333, 0.4174], ["N", 0.3333, 0.6667, 0.4174], ["N", 0.3333, 0.1667, 0.4174], ["N", 0.5, 0.5, 0.4174], ["N", 0.6667, 0.8333, 0.4174], ["N", 0.5, 0.0, 0.4174], ["N", 0.6667, 0.3333, 0.4174], ["N", 0.8333, 0.6667, 0.4174], ["N", 0.8333, 0.1667, 0.4174], ["Ga", 0.0, 0.5, 0.3758], ["Ga", 0.1667, 0.8333, 0.3758], ["Ga", 0.0, 0.0, 0.3758], ["Ga", 0.1667, 0.3333, 0.3758], ["Ga", 0.3333, 0.6667, 0.3758], ["Ga", 0.3333, 0.1667, 0.3758], ["Ga", 0.5, 0.5, 0.3758], ["Ga", 0.6667, 0.8333, 0.3758], ["Ga", 0.5, 0.0, 0.3758], ["Ga", 0.6667, 0.3333, 0.3758], ["Ga", 0.8333, 0.6667, 0.3758], ["Ga", 0.8333, 0.1667, 0.3758], ["N", 0.1667, 0.6667, 0.3621], ["N", 0.3333, 1.0, 0.3621], ["N", 0.1667, 0.1667, 0.3621], ["N", 0.3333, 0.5, 0.3621], ["N", 0.5, 0.8333, 0.3621], ["N", 0.5, 0.3333, 0.3621], ["N", 0.6667, 0.6667, 0.3621], ["N", 0.8333, 1.0, 0.3621], ["N", 0.6667, 0.1667, 0.3621], ["N", 0.8333, 0.5, 0.3621], ["N", 0.0, 0.8333, 0.3621], ["N", 1.0, 0.3333, 0.3621], ["H", 0.3333, 1.0, 0.3404], ["H", 0.1667, 0.1667, 0.3404], ["H", 0.3333, 0.5, 0.3404], ["H", 0.5, 0.8333, 0.3404], ["H", 0.6667, 0.6667, 0.3404], ["H", 0.6667, 0.1667, 0.3404], ["H", 0.8333, 0.5, 0.3404], ["H", 0.0, 0.8333, 0.3404], ["H", 1.0, 0.3333, 0.3404], ["Ga", 0.9979, 0.5012, 0.9987], ["Ga", 0.1662, 0.8343, 0.9998], ["Ga", 0.9982, 0.001, 0.9997], ["Ga", 0.1691, 0.3367, 0.0001], ["Ga", 0.3317, 0.6659, 0.0002], ["Ga", 0.3313, 0.1668, 0.9991], ["Ga", 0.5006, 0.5027, 0.0001], ["Ga", 0.6647, 0.8325, 0.9989], ["Ga", 0.4965, 0.9992, 0.0014], ["Ga", 0.6653, 0.3346, 0.0022], ["Ga", 0.8334, 0.6703, 0.0003], ["Ga", 0.8324, 0.1649, 0.0009], ["N", 0.1648, 0.6676, 0.0133], ["N", 0.3306, 0.0005, 0.0138], ["N", 0.1652, 0.1673, 0.0133], ["N", 0.3333, 0.5018, 0.0143], ["N", 0.4971, 0.8331, 0.0134], ["N", 0.4969, 0.3328, 0.0134], ["N", 0.6673, 0.6679, 0.0139], ["N", 0.8336, 0.0, 0.0139], ["N", 0.6653, 0.166, 0.0142], ["N", 0.8332, 0.5024, 0.0138], ["N", 0.0017, 0.8366, 0.0134], ["N", 0.9997, 0.335, 0.0126], ["Ga", 0.1665, 0.6669, 0.0548], ["Ga", 0.3326, 0.0001, 0.0551], ["Ga", 0.1663, 0.1666, 0.0548], ["Ga", 0.3334, 0.5003, 0.0553], ["Ga", 0.4998, 0.833, 0.0549], ["Ga", 0.4989, 0.3332, 0.055], ["Ga", 0.6668, 0.667, 0.055], ["Ga", 0.8334, 0.9996, 0.0551], ["Ga", 0.6666, 0.1663, 0.0555], ["Ga", 0.834, 0.501, 0.0551], ["Ga", 0.0005, 0.8341, 0.0549], ["Ga", 0.0003, 0.334, 0.0546], ["N", 0.0, 0.5, 0.0688], ["N", 0.1667, 0.8333, 0.0688], ["N", 0.0, 0.0, 0.0688], ["N", 0.1667, 0.3333, 0.0688], ["N", 0.3333, 0.6667, 0.0688], ["N", 0.3333, 0.1667, 0.0688], ["N", 0.5, 0.5, 0.0688], ["N", 0.6667, 0.8333, 0.0688], ["N", 0.5, 0.0, 0.0688], ["N", 0.6667, 0.3333, 0.0688], ["N", 0.8333, 0.6667, 0.0688], ["N", 0.8333, 0.1667, 0.0688], ["Ga", 0.0, 0.5, 0.1105], ["Ga", 0.1667, 0.8333, 0.1105], ["Ga", 0.0, 0.0, 0.1105], ["Ga", 0.1667, 0.3333, 0.1105], ["Ga", 0.3333, 0.6667, 0.1105], ["Ga", 0.3333, 0.1667, 0.1105], ["Ga", 0.5, 0.5, 0.1105], ["Ga", 0.6667, 0.8333, 0.1105], ["Ga", 0.5, 0.0, 0.1105], ["Ga", 0.6667, 0.3333, 0.1105], ["Ga", 0.8333, 0.6667, 0.1105], ["Ga", 0.8333, 0.1667, 0.1105], ["N", 0.1667, 0.6667, 0.1241], ["N", 0.3333, 1.0, 0.1241], ["N", 0.1667, 0.1667, 0.1241], ["N", 0.3333, 0.5, 0.1241], ["N", 0.5, 0.8333, 0.1241], ["N", 0.5, 0.3333, 0.1241], ["N", 0.6667, 0.6667, 0.1241], ["N", 0.8333, 1.0, 0.1241], ["N", 0.6667, 0.1667, 0.1241], ["N", 0.8333, 0.5, 0.1241], ["N", 0.0, 0.8333, 0.1241], ["N", 1.0, 0.3333, 0.1241], ["Ga", 0.1667, 0.6667, 0.1657], ["Ga", 0.3333, 1.0, 0.1657], ["Ga", 0.1667, 0.1667, 0.1657], ["Ga", 0.3333, 0.5, 0.1657], ["Ga", 0.5, 0.8333, 0.1657], ["Ga", 0.5, 0.3333, 0.1657], ["Ga", 0.6667, 0.6667, 0.1657], ["Ga", 0.8333, 1.0, 0.1657], ["Ga", 0.6667, 0.1667, 0.1657], ["Ga", 0.8333, 0.5, 0.1657], ["Ga", 0.0, 0.8333, 0.1657], ["Ga", 1.0, 0.3333, 0.1657], ["N", 0.0, 0.5, 0.1793], ["N", 0.1667, 0.8333, 0.1793], ["N", 0.0, 0.0, 0.1793], ["N", 0.1667, 0.3333, 0.1793], ["N", 0.3333, 0.6667, 0.1793], ["N", 0.3333, 0.1667, 0.1793], ["N", 0.5, 0.5, 0.1793], ["N", 0.6667, 0.8333, 0.1793], ["N", 0.5, 0.0, 0.1793], ["N", 0.6667, 0.3333, 0.1793], ["N", 0.8333, 0.6667, 0.1793], ["N", 0.8333, 0.1667, 0.1793], ["Ga", 0.0, 0.5, 0.2209], ["Ga", 0.1667, 0.8333, 0.2209], ["Ga", 0.0, 0.0, 0.2209], ["Ga", 0.1667, 0.3333, 0.2209], ["Ga", 0.3333, 0.6667, 0.2209], ["Ga", 0.3333, 0.1667, 0.2209], ["Ga", 0.5, 0.5, 0.2209], ["Ga", 0.6667, 0.8333, 0.2209], ["Ga", 0.5, 0.0, 0.2209], ["Ga", 0.6667, 0.3333, 0.2209], ["Ga", 0.8333, 0.6667, 0.2209], ["Ga", 0.8333, 0.1667, 0.2209], ["N", 0.1667, 0.6667, 0.2345], ["N", 0.3333, 1.0, 0.2345], ["N", 0.1667, 0.1667, 0.2345], ["N", 0.3333, 0.5, 0.2345], ["N", 0.5, 0.8333, 0.2345], ["N", 0.5, 0.3333, 0.2345], ["N", 0.6667, 0.6667, 0.2345], ["N", 0.8333, 1.0, 0.2345], ["N", 0.6667, 0.1667, 0.2345], ["N", 0.8333, 0.5, 0.2345], ["N", 0.0, 0.8333, 0.2345], ["N", 1.0, 0.3333, 0.2345], ["H", 0.3333, 1.0, 0.2562], ["H", 0.1667, 0.1667, 0.2562], ["H", 0.3333, 0.5, 0.2562], ["H", 0.5, 0.8333, 0.2562], ["H", 0.6667, 0.6667, 0.2562], ["H", 0.6667, 0.1667, 0.2562], ["H", 0.8333, 0.5, 0.2562], ["H", 0.0, 0.8333, 0.2562], ["H", 1.0, 0.3333, 0.2562], ["O", 0.0911, 0.1106, 0.689], ["Y", 0.6826, 0.6312, 0.6618], ["O", 0.9788, 0.977, 0.8508], ["O", 0.4982, 0.1619, 0.9104], ["O", 0.5199, 0.5335, 0.8572], ["O", 0.7074, 0.7122, 0.7084], ["O", 0.0715, 0.2992, 0.8442], ["O", 0.661, 0.3093, 0.6354], ["O", 0.9688, 0.4795, 0.8522], ["O", 0.4861, 0.0224, 0.9619], ["O", 0.0899, 0.7092, 0.7592], ["O", 0.3246, 0.8326, 0.9125], ["O", 0.9277, 0.127, 0.7991], ["Hf", 0.335, 0.0067, 0.9332], ["O", 0.2184, 0.2527, 0.7959], ["Y", 0.5638, 0.3213, 0.7785], ["O", 0.4218, 0.3603, 0.7439], ["Y", 0.2097, 0.9166, 0.776], ["Hf", 0.3318, 0.4425, 0.777], ["O", 0.857, 0.6707, 0.6361], ["O", 0.1916, 0.3391, 0.9611], ["O", 0.3144, 0.343, 0.9125], ["O", 0.8744, 0.9652, 0.7545], ["O", 0.6884, 0.2536, 0.6864], ["Hf", 0.2691, 0.222, 0.7166], ["Hf", 0.6471, 0.1699, 0.8786], ["Hf", 0.5032, 0.1436, 0.6626], ["O", 0.3081, 0.1439, 0.9601], ["O", 0.484, 0.4885, 0.6356], ["O", 0.8369, 0.821, 0.9102], ["O", 0.1678, 0.0522, 0.743], ["Hf", 0.6632, 0.1691, 0.9423], ["Hf", 0.8106, 0.5007, 0.8413], ["O", 0.813, 0.1991, 0.8582], ["O", 0.5116, 0.4992, 0.7952], ["Hf", 0.7328, 0.4193, 0.7179], ["O", 0.9437, 0.6605, 0.8114], ["O", 0.2971, 0.3986, 0.6944], ["Y", 0.1747, 0.6164, 0.8263], ["O", 0.1576, 0.3262, 0.6367], ["Hf", 0.1595, 0.6518, 0.9346], ["O", 0.5048, 0.0059, 0.6341], ["Hf", 0.963, 0.1523, 0.6638], ["O", 0.809, 0.1503, 0.9616], ["Hf", 0.0454, 0.6792, 0.6649], ["O", 0.9972, 0.5164, 0.6346], ["O", 0.1775, 0.5141, 0.9112], ["Y", 0.4588, 0.3363, 0.8809], ["Hf", 0.6695, 0.6776, 0.8868], ["O", 0.9203, 0.4333, 0.7351], ["Hf", 0.929, 0.5397, 0.7729], ["O", 0.0038, 0.674, 0.9143], ["Hf", 0.9941, 0.8326, 0.9336], ["O", 0.1659, 0.6292, 0.6863], ["O", 0.6675, 0.8447, 0.9615], ["Hf", 0.3252, 0.489, 0.655], ["O", 0.5824, 0.4473, 0.6959], ["O", 0.9978, 0.5185, 0.9598], ["O", 0.4994, 0.9913, 0.6884], ["O", 0.3393, 0.6589, 0.6352], ["Hf", 0.4707, 0.8191, 0.8855], ["O", 0.8089, 0.6726, 0.8561], ["O", 0.3074, 0.6436, 0.9609], ["O", 0.8438, 0.1895, 0.6351], ["Y", 0.5096, 0.8386, 0.6604], ["Hf", 0.5111, 0.6617, 0.8275], ["O", 0.271, 0.8339, 0.8122], ["Hf", 0.8908, 0.2698, 0.819], ["O", 0.4932, 0.5113, 0.9619], ["O", 0.1661, 0.0058, 0.9157], ["O", 0.138, 0.2822, 0.7422], ["O", 0.6213, 0.9462, 0.7516], ["O", 0.0363, 0.8401, 0.6852], ["Hf", 0.4751, 0.9793, 0.8162], ["O", 0.3573, 0.6901, 0.8547], ["O", 0.8579, 0.6864, 0.9614], ["Y", 0.0043, 0.3339, 0.8878], ["O", 0.7921, 0.307, 0.9103], ["Hf", 0.905, 0.821, 0.8248], ["O", 0.3401, 0.1401, 0.6355], ["O", 0.8626, 0.5238, 0.682], ["O", 0.3191, 0.5621, 0.8065], ["O", 0.5277, 0.8381, 0.8054], ["Y", 0.6669, 0.0873, 0.719], ["Hf", 0.8445, 0.3571, 0.6575], ["Y", 0.8987, 0.9033, 0.7128], ["O", 0.3559, 0.5662, 0.742], ["O", 0.0187, 0.0283, 0.6364], ["O", 0.4786, 0.6449, 0.6814], ["O", 0.6472, 0.5069, 0.9056], ["Hf", 0.1279, 0.1559, 0.8348], ["O", 0.7459, 0.5167, 0.7546], ["Hf", 0.72, 0.9548, 0.7859], ["O", 0.1718, 0.8367, 0.9589], ["Y", 0.1259, 0.4726, 0.7188], ["O", 0.4973, 0.9954, 0.8586], ["O", 0.0705, 0.9731, 0.7991], ["Y", 0.8014, 0.9803, 0.9317], ["Y", 0.8018, 0.5022, 0.9335], ["O", 0.4268, 0.0942, 0.7899], ["O", 0.6399, 0.0176, 0.9084], ["O", 0.6667, 0.8108, 0.6374], ["Hf", 0.0596, 0.1161, 0.7693], ["O", 0.8081, 0.021, 0.6895], ["O", 0.0029, 0.1678, 0.9125], ["Hf", 0.1634, 0.1818, 0.9348], ["O", 0.9801, 0.3218, 0.683], ["O", 0.1653, 0.847, 0.6372], ["Hf", 0.5025, 0.5559, 0.717], ["O", 0.6748, 0.3309, 0.9629], ["O", 0.7642, 0.3865, 0.805], ["Hf", 0.1639, 0.0109, 0.6606], ["O", 0.6403, 0.3289, 0.8586], ["O", 0.7303, 0.7913, 0.8073], ["O", 0.6205, 0.2425, 0.74], ["O", 0.2925, 0.195, 0.8541], ["O", 0.3367, 0.124, 0.6885], ["O", 0.692, 0.1084, 0.8051], ["O", 0.5001, 0.6782, 0.9092], ["Hf", 0.3622, 0.5186, 0.9365], ["O", 0.6261, 0.8081, 0.862], ["O", 0.9985, 0.0009, 0.959], ["O", 0.023, 0.445, 0.7943]]}, "definitions": "The barrier for holes is the channel's valence edge less the insulator's, and that for electrons is the insulator's conduction edge less the channel's. By our own rule, the glass's valence edge passes over one filled level for every 20 anions, which in oxides usually puts it 0.2 to 0.7 eV under the highest, and with nitrogen can put it further. Its conduction edge passes over up to as many empty levels that are spread over fewer than ten atoms.", "run_times": ["r²SCAN and HSE06 on the channel's crystal (4 atoms): 11 s on 16 vCPUs (Intel Xeon).", "melt, quench and vibrations of the glass with PET-MAD, 6 runs (97 atoms): 1,533 to 2,542 s each on 4 vCPUs (AMD EPYC).", "r²SCAN relaxation of the glass in the DFT code, 6 runs (97 atoms): 140 to 791 s each on 16 vCPUs (AMD EPYC, Intel Xeon).", "levels of the glass in the DFT code, once with HSE06 and twice with dielectric-dependent PBE0, 6 runs (97 atoms): 467 to 721 s each on 16 vCPUs (AMD EPYC, Intel Xeon).", "melt and quench of the insulator on the channel with PET-MAD, 10 runs (291 atoms): 1,187 to 2,361 s each on 16 vCPUs (AMD EPYC, Intel Xeon).", "r²SCAN relaxation of the stack in the DFT code, 10 runs (381 atoms): 486 to 1,016 s each on 16 vCPUs (AMD EPYC, Intel Xeon)."]}